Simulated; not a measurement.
{"formula": "BaAc2MnS5", "space_group": "I4/mcm", "property": "refractive index and optical absorption", "method": {"name": "r²SCAN+rVV10 by independent particles, moved to HSE06's gap, without excitons, local fields, phonons or spin–orbit coupling", "program": "dft", "known_error": "We have no test on magnets, and in our tests on 54 other crystals with direct gaps over 1.2 eV, it missed the refractive index measured below the gap by 3% on average."}, "notes": ["In a magnet one shift for all transitions is crude, and those within an ion's own shell, which colour many such crystals, are missing.", "The onsets share the error of HSE06's gap. In our tests on eight chalcogenides of divalent manganese, HSE06 missed the measured gap by 0.3 eV on average, and was about 1 eV too narrow in the one oxide.", "Coordinates of k are in the reciprocal axes of the conventional cell.", "The remaining notes are on the crystal's structure and ground state.", "Without a U, the gap in r²SCAN+rVV10 of a compound with moments on an open d shell can be several times too narrow.", "r²SCAN+rVV10 can choose the wrong magnetic order, or give one to a crystal that really has none."], "structure": {"cell": {"a": 8.201, "c": 13.841}, "sites": [["Ba", "4a", 0, 0, 0.25], ["Mn", "4b", 0, 0.5, 0.25], ["Ac", "8h", 0.1616, 0.6616, 0], ["S", "4c", 0, 0, 0], ["S", "16l", 0.1515, 0.6515, 0.3612]], "relaxed_in": "r²SCAN+rVV10", "starting_structure": "a guess, made by putting other elements into another crystal's structure, and relaxing or resizing it with learned potentials"}, "values": {"refractive_index_at_long_wavelengths": 2.42, "electronic_permittivity": 5.85, "refractive_index_at_589_nm": 2.56, "refractive_index_at_589_nm_by_polarisation": {"across c": 2.55, "along c": 2.58}, "birefringence_at_long_wavelengths": 0.02, "birefringence_at_589_nm": 0.037, "abbe_number": 12, "onset_of_direct_absorption_at_1_per_μm_eV": 2.89, "onset_above_band_gap_eV": 0.27, "onset_of_direct_absorption_at_10_per_μm_eV": 3.5, "direct_absorption_at_589_nm_per_μm": 0, "efficiency_of_an_ideal_solar_cell_0.5_μm_thick_by_direct_absorption_percent": 5.6}, "ground_state": {"method": "r²SCAN+rVV10", "program": "dft", "energy_above_hull_meV_per_atom": 0, "magnetic_order": "antiferromagnetic"}, "notes_on_the_results": {"notes": ["Every transition is moved up by 0.63 eV, which makes the least direct gap 2.79 eV, as in HSE06. The band gap in HSE06 is 2.61 eV, and without phonons nothing is absorbed between the two.", "The transition across r²SCAN+rVV10's least direct gap, at the zone-boundary point k = (0.5, 0.5, 0), is weak: its Kane energy 2|p|²/m is 0.06 eV, as a mean over polarisations (0.08 across c and 0.00 along c). The first transition at that point whose mean Kane energy is 1 eV or more lies 1.42 eV higher.", "Some polarisation reaches 1 per μm at 2.85 eV, and at 2.96 eV all of them do, a spread of 0.11 eV. By axis, it is first reached at 2.85 eV across c and 2.96 eV along c.", "Up to 10 eV, the mean ε₂, smoothed by 0.1 eV, has peaks of 0.89 at 3.1 eV, 2.5 at 3.6 eV and 8.9 at 7.3 eV.", "Sunlight (AM1.5G) offers 4.9 mA/cm² above the band gap of 2.61 eV, of which a film 500 nm thick on a mirror, with no reflection at its front, absorbs 2.6 by direct transitions. With only the radiative loss of a perfect absorber with that gap, a film's efficiency would be 5.6%."]}, "run_times": {"this_property": ["HSE06 single point with band energies (18 atoms, 2×2×2 k-mesh, bands at 2 k-points, spin-polarised): 68 s on 32 vCPUs (Intel Xeon).", "r²SCAN+rVV10 single point with independent-particle optics, 2 runs (18 atoms, 5×5×5 k-mesh, spin-polarised): 1.9 min (1 k-point for the optics, 100 empty bands) and 8.2 min (152 empty bands, k·p interpolation between the k-points) on 16 vCPUs.", "Together these used 3.3 vCPU-hours."]}}